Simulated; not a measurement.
{"formula": "Ba2MnP2", "space_group": "Ibam", "property": "magnetic ground state among collinear orders", "method": {"name": "r²SCAN+rVV10", "program": "dft", "known_error": "On insulators without a U in our tests, it told rightly whether a magnet has a net moment or is an antiferromagnet in 124 of 135, missed measured ordered moments by 0.4 μB on average, and gave an order to 9 of 22 that really have none. Its competing phases and elements may have used any of our builds. Put on one zero, their energies agreed within 0.13 meV per atom in nine of ten, but about one magnetic run in fifty ended in another state."}, "notes": ["The moments are spins alone, and a site's is that within a sphere whose radius is about 0.4 of its atom's shortest bond.", "Without a U, the gap in r²SCAN+rVV10 of a compound with moments on an open d shell can be several times too narrow."], "caution": "Some of these results are doubtful; see the notes after them.", "structure": {"cell": {"a": 6.87, "b": 13.13, "c": 6.275}, "sites": [["Ba", "8j", 0.1806, 0.357, 0], ["Mn", "4a", 0, 0, 0.25], ["P", "8j", 0.1981, 0.1041, 0]], "relaxed_in": "r²SCAN+rVV10", "starting_structure": "a calculated one from the Alexandria database"}, "values": {"magnetic_order": "antiferromagnetic", "kind_of_order_is_decided_in_this_method": true, "net_moment_μB_per_formula_unit": 0.0, "site_moments_μB": {"Mn": [3.87, -3.87]}, "list_of_orders": [{"order": "the ground state's order (spins opposed in all of the Mn–Mn pairs at 3.19 Å, all at 6.87 Å and half at 7.40 Å)", "energy_meV_per_magnetic_atom": -203}, {"order": "spins opposed in all of the Mn–Mn pairs at 3.19 Å, none at 6.87 Å and all at 7.40 Å", "energy_meV_per_magnetic_atom": -202}, {"order": "spins opposed in all of the Mn–Mn pairs at 3.19 Å, none at 6.87 Å and none at 7.40 Å", "energy_meV_per_magnetic_atom": -199}, {"order": "spins opposed in half of the Mn–Mn pairs at 3.19 Å, none at 6.87 Å and half at 7.40 Å", "energy_meV_per_magnetic_atom": -112}, {"order": "parallel spins", "energy_meV_per_magnetic_atom": 0}]}, "ground_state": {"method": "r²SCAN+rVV10", "program": "dft", "energy_above_hull_meV_per_atom": 2}, "notes_on_the_results": {"notes": ["By their coarse meshes of k-points, the list's energies can be several meV off.", "Spins are opposed in all of the Mn–Mn pairs at 3.14 Å.", "This is the lowest state found from eight collinear starts. The list's distances and energies, per Mn, are from rougher runs with fewer k-points, on the structure relaxed from parallel spins. With the two compared states relaxed and with the full k-points, this state lies 218 meV per Mn below parallel spins. The list leaves out further states, from −111 up. In the list, the state at 0 is a metal."]}}